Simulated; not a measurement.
{"formula": "La2Al4O9", "space_group": "Pbam", "property": "Seebeck coefficient against doping and temperature", "of": {"carriers": "electrons"}, "method": {"name": "Boltzmann equation at a constant relaxation time, on HSE06's bands with spin–orbit coupling, as our own script fitted them to its levels and r²SCAN's", "program": "The DFT code and BoltzTraP2 26.3.1", "known_error": "In our only tests with gaps over 1 eV in r²SCAN, on three oxides and TiCoSb, whose gaps reach 2.2 eV, it fell short of all 14 measured coefficients, typically by a third. Our checks add no k-points between the lines that a note describes, so a value can occasionally be off by several times what they show, above all where many bands cross near an edge, as in a supercell."}, "notes": ["Each mass is that of one parabolic band with as many electrons and the same conductivity or Seebeck coefficient.", "The values without an axis are for grains of all orientations side by side.", "While one sign of carrier conducts, the coefficient depends on how the relaxation time changes with energy, and not on its length. The second set of values has scattering in proportion to the density of states, which in doped crystals missed measurements by more, nearly always falling short, and sometimes had the wrong sign.", "Doping only moves the Fermi level in the static crystal's bands, which is crude at 10²¹ per cm³. Phonon drag and polarons are left out, and whether the crystal can be so doped or so heated isn't calculated.", "The remaining notes are on the crystal's structure and ground state.", "The gap in r²SCAN is typically 20 to 30% too narrow, by our tests."], "values": {"net_doping_per_cm3": [1e+18, 1e+19, 1e+20, 1e+21], "seebeck_coefficient_microvolt_per_K": {"300 K": [-470, -275, -126, -76], "600 K": [-632, -436, -254, -121], "900 K": [-715, -517, -323, -150]}, "seebeck_coefficient_with_scattering_by_density_of_states_microvolt_per_K": {"300 K": [-414, -215, -25, 29], "600 K": [-521, -323, -130, 11], "900 K": [-599, -400, -205, -36]}, "seebeck_coefficient_by_axis_microvolt_per_K": {"a": {"300 K": [-453, -257, -98, -40], "600 K": [-589, -392, -208, -71], "900 K": [-665, -467, -273, -100]}, "b": {"300 K": [-475, -280, -130, -64], "600 K": [-624, -427, -243, -94], "900 K": [-693, -495, -301, -120]}, "c": {"300 K": [-479, -285, -143, -99], "600 K": [-665, -469, -289, -154], "900 K": [-749, -551, -357, -180]}}, "conductivity_over_relaxation_time_1e18_per_ohm_m_s": {"300 K": [0.03, 0.3, 2.2, 9.8], "600 K": [0.015, 0.15, 1.3, 8.0], "900 K": [0.009, 0.09, 0.86, 6.4]}, "conductivity_over_relaxation_time_by_axis_1e18_per_ohm_m_s": {"a": {"300 K": [0.027, 0.27, 1.7, 5.0], "600 K": [0.01, 0.1, 0.85, 3.8], "900 K": [0.0051, 0.051, 0.47, 2.8]}, "b": {"300 K": [0.032, 0.32, 2.4, 11], "600 K": [0.016, 0.16, 1.4, 8.0], "900 K": [0.009, 0.089, 0.85, 5.8]}, "c": {"300 K": [0.031, 0.31, 2.4, 13], "600 K": [0.018, 0.18, 1.6, 12], "900 K": [0.013, 0.13, 1.3, 11]}}, "fermi_level_above_the_conduction_band_bottom_eV": {"300 K": [-0.08, -0.02, 0.06, 0.17], "600 K": [-0.25, -0.13, -0.01, 0.14], "900 K": [-0.46, -0.28, -0.1, 0.1]}, "conductivity_mass_in_electron_masses": {"300 K": [0.93, 0.95, 1.3, 2.9], "600 K": [1.9, 1.9, 2.2, 3.5], "900 K": [3.1, 3.1, 3.3, 4.4]}, "seebeck_mass_in_electron_masses": {"300 K": [0.83, 0.83, 1.0, 2.6], "600 K": [1.5, 1.5, 1.6, 2.3], "900 K": [1.8, 1.9, 1.9, 2.0]}, "highest_power_factor_over_relaxation_time_1e10_W_per_m_K2_s": {"300 K": 5.8, "600 K": 12, "900 K": 15}, "doping_at_that_power_factor_per_cm3": {"300 K": 7e+20, "600 K": 7e+20, "900 K": 7e+20}, "seebeck_coefficient_at_that_power_factor_microvolt_per_K": {"300 K": -85, "600 K": -142, "900 K": -175}, "with_a_coefficient_of_at_least_100_microvolt_per_K": {"highest_power_factor_over_relaxation_time_1e10_W_per_m_K2_s": {"300 K": 5.1}, "doping_at_that_power_factor_per_cm3": {"300 K": 4e+20}, "seebeck_coefficient_at_that_power_factor_microvolt_per_K": {"300 K": -100}}, "gap_of_these_bands_eV": 5.29}, "structure": {"cell": {"a": 7.639, "b": 8.395, "c": 5.666}, "sites": [["La", "4g", 0.1489, 0.325, 0], ["Al", "4e", 0, 0, 0.2588], ["Al", "4h", 0.1425, 0.6612, 0.5], ["O", "2d", 0, 0.5, 0.5], ["O", "4g", 0.1533, 0.0514, 0], ["O", "4h", 0.1479, 0.0727, 0.5], ["O", "8i", 0.103, 0.782, 0.2499]], "relaxed_in": "r²SCAN", "starting_structure": "a calculated one from the Materials Project"}, "ground_state": {"method": "r²SCAN", "program": "dft", "energy_above_hull_meV_per_atom": 115, "magnetic_order": "none"}, "notes_on_the_results": {"notes": ["The bands are r²SCAN's, corrected by a fit to HSE06's own levels at 48 k-points. Near the edges the fit misses a point that is left out of it by about 9 meV, on average.", "The bands have a gap of 5.29 eV, against a gap of 4.32 eV in r²SCAN with spin–orbit coupling. HSE06 places f bands only roughly, so these results would be unreliable if the narrow f bands of La lay near a band edge, which this calculation doesn't tell.", "Within 0.3 eV of their bottom, the conduction bands have minima at Γ (one valley) and at Γ (one valley, 0.11 eV higher).", "The sums count the calculated bands' states within 1.2 eV of the band edges, with BoltzTraP2's limit on the Fermi function's argument (fd._FD_XMAX) set to 60. For the second set, our script finds the mean squared velocity at each energy in bins of 0.005 meV, on up to eight randomly shifted k-meshes.", "BoltzTraP2 interpolated the bands from 348 k-points that symmetry leaves distinct, and misses further points near the edges by about 1 meV. The crystal's lattice planes lie up to 8.4 Å apart, so each k-point near a band edge was put on a line of 12 across the zone, at right angles to those planes. As a check, the sums were repeated with lines of half as many, and with a Fourier series that is smoother from one line to the next, each time with other random shifts. That changes the given tables of Seebeck coefficients and conductivities by 3% or less, with a coefficient's size taken as at least 86 μV/K and at most 500.", "The highest power factor is sought among the dopings of 10¹⁷ to 10²¹ per cm³ that give the coefficient the carriers' own sign, and leave the Fermi level within 0.5 eV of the gap. At 300 K its coefficient is under 100 μV/K in size, so the carriers' own conduction of heat would leave a poor thermoelectric."]}, "run_times": {"this_property": ["r²SCAN+SOC single point with band energies, 6 runs (30 atoms, 24 k-points): from 11 s (bands at 6 k-points) to 51 s (bands at 30 k-points) on 16 vCPUs, summing to 2.5 min.", "Gaussian-process model of a hybrid's correction to the bands, 4 runs: 1 to 3 s each on 4 vCPUs (AMD EPYC), summing to 9 s.", "HSE06+SOC single point with band energies, 4 runs (30 atoms, 12 k-points, light settings): from 2.2 min (bands at 9 k-points) to 2.9 min (bands at 12 k-points) on 32 vCPUs (Intel Xeon), summing to 10 min.", "r²SCAN+SOC single point with band energies, 4 runs (30 atoms, 24 k-points): from 2.1 min (bands at 63 k-points) to 4.7 min (bands at 64 k-points) on 16 vCPUs (Intel Xeon), summing to 12 min.", "BoltzTraP2, band interpolation and Boltzmann transport, 3 runs (30 atoms, 21 bands): from 33 s (348 irreducible k-points) to 38 s (195 irreducible k-points) on 4 vCPUs (AMD EPYC), summing to 1.8 min.", "BoltzTraP2, band interpolation and search for valleys (30 atoms, 21 bands, 100 irreducible k-points): 3 s on 4 vCPUs (AMD EPYC).", "Together these used 9.5 vCPU-hours."]}}